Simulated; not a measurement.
{"formula": "KSbO2", "space_group": "C2/c", "property": "Seebeck coefficient against doping and temperature", "of": {"carriers": "electrons"}, "method": {"name": "Boltzmann equation at a constant relaxation time, on HSE06's bands with spin–orbit coupling, as our own script fitted them to its levels and r²SCAN's", "program": "The DFT code and BoltzTraP2 26.3.1", "known_error": "In our only tests with gaps over 1 eV in r²SCAN, on three oxides and TiCoSb, whose gaps reach 2.2 eV, it fell short of all 14 measured coefficients, typically by a third."}, "notes": ["BoltzTraP2 interpolated the bands from 300 k-points that symmetry leaves distinct, and misses further points near the edges by about 1 meV.", "Each mass is that of one parabolic band with as many electrons and the same conductivity or Seebeck coefficient.", "The values without an axis are for grains of all orientations side by side. In so low a symmetry the axes are the conductivity's principal ones, which are found anew at each doping and temperature.", "While one sign of carrier conducts, the coefficient depends on how the relaxation time changes with energy, and not on its length. The second set of values has scattering in proportion to the density of states, which in doped crystals missed measurements by more, nearly always falling short, and sometimes had the wrong sign.", "The highest power factor is sought among the dopings of 10¹⁷ to 10²¹ per cm³ that give the coefficient the carriers' own sign, and leave the Fermi level within 0.5 eV of the gap.", "Doping only moves the Fermi level in the static crystal's bands, which is crude at 10²¹ per cm³. Phonon drag and polarons are left out, and whether the crystal can be so doped or so heated isn't calculated.", "The remaining notes are on the crystal's structure and ground state.", "The gap in r²SCAN is typically 20 to 30% too narrow, by our tests."], "caution": "Some of these results are doubtful; see the notes after them.", "structure": {"cell": {"a": 7.879, "b": 8.325, "c": 5.598, "beta": 124.81}, "sites": [["K", "4e", 0, 0.1345, 0.25], ["Sb", "4e", 0, 0.5978, 0.25], ["O", "8f", 0.1811, 0.4488, 0.219]], "relaxed_in": "r²SCAN", "starting_structure": "a calculated one from the Materials Project"}, "values": {"net_doping_per_cm3": [1e+18, 1e+19, 1e+20, 1e+21], "seebeck_coefficient_microvolt_per_K": {"300 K": [-437, -243, -85, null], "600 K": [-526, -329, -148, null], "900 K": [-578, -381, -192, null]}, "seebeck_coefficient_with_scattering_by_density_of_states_microvolt_per_K": {"300 K": [-389, -200, -58, null], "600 K": [-479, -284, -110, null], "900 K": [-530, -333, -148, null]}, "seebeck_coefficient_by_axis_microvolt_per_K": {"best conducting": {"300 K": [-435, -242, -83, null], "600 K": [-523, -326, -145, null], "900 K": [-575, -377, -189, null]}, "second": {"300 K": [-436, -242, -84, null], "600 K": [-524, -328, -146, null], "900 K": [-577, -379, -191, null]}, "third": {"300 K": [-441, -248, -89, null], "600 K": [-532, -336, -154, null], "900 K": [-586, -389, -200, null]}}, "conductivity_over_relaxation_time_1e18_per_ohm_m_s": {"300 K": [0.045, 0.45, 4.4, null], "600 K": [0.044, 0.44, 4.3, null], "900 K": [0.043, 0.43, 4.2, null]}, "conductivity_over_relaxation_time_by_axis_1e18_per_ohm_m_s": {"best conducting": {"300 K": [0.054, 0.54, 5.2, null], "600 K": [0.052, 0.52, 5.0, null], "900 K": [0.05, 0.5, 4.9, null]}, "second": {"300 K": [0.05, 0.5, 4.8, null], "600 K": [0.049, 0.49, 4.7, null], "900 K": [0.047, 0.47, 4.6, null]}, "third": {"300 K": [0.03, 0.3, 3.1, null], "600 K": [0.031, 0.31, 3.1, null], "900 K": [0.031, 0.31, 3.1, null]}}, "fermi_level_above_the_conduction_band_bottom_eV": {"300 K": [-0.07, 0.0, 0.11, null], "600 K": [-0.19, -0.06, 0.1, null], "900 K": [-0.33, -0.15, 0.06, null]}, "conductivity_mass_in_electron_masses": {"300 K": [0.63, 0.63, 0.65, null], "600 K": [0.64, 0.65, 0.66, null], "900 K": [0.66, 0.66, 0.67, null]}, "seebeck_mass_in_electron_masses": {"300 K": [0.64, 0.64, 0.64, null], "600 K": [0.64, 0.64, 0.64, null], "900 K": [0.64, 0.64, 0.64, null]}, "highest_power_factor_over_relaxation_time_1e10_W_per_m_K2_s": {"300 K": 3.4, "600 K": 9.4, "900 K": 17}, "doping_at_that_power_factor_per_cm3": {"300 K": 4e+19, "600 K": 1e+20, "900 K": 2e+20}, "seebeck_coefficient_at_that_power_factor_microvolt_per_K": {"300 K": -132, "600 K": -137, "900 K": -137}, "gap_of_these_bands_eV": 2.92}, "ground_state": {"method": "r²SCAN", "program": "dft", "energy_above_hull_meV_per_atom": 0, "magnetic_order": "none"}, "notes_on_the_results": {"notes": ["The bands are r²SCAN's, corrected by a fit to HSE06's own levels at 57 k-points. Near the edges the fit misses a point that is left out of it by about 1 meV, on average.", "The bands have a gap of 2.92 eV, against a gap of 2.29 eV in r²SCAN with spin–orbit coupling.", "Within 0.3 eV of their bottom, the conduction bands have minima at the zone-boundary point k = (0, 1, 0) (one valley). Here k is in the reciprocal axes of the conventional cell. Valleys with a barrier of under 15 meV between them count as one.", "A null Seebeck coefficient at one doping is where the Fermi level would lie over 0.5 eV beyond the gap, which wasn't calculated.", "The remaining notes are on the crystal's structure and ground state.", "Learned potentials relaxed some other structures of this formula and put them higher, and DFT didn't calculate them, so one may still be lower."]}, "run_times": {"this_property": ["r²SCAN+SOC single point with band energies, 5 runs (8 atoms, 60 k-points): from 7 s (bands at 14 k-points) to 16 s (bands at 111 k-points) on 16 vCPUs (AMD EPYC), summing to 60 s.", "r²SCAN+SOC single point with band energies (8 atoms, 60 k-points, bands at 4 k-points): 13 s on 4 vCPUs (AMD EPYC).", "Gaussian-process model of a hybrid's correction to the bands, 3 runs: 1 to 2 s each on 4 vCPUs (AMD EPYC), summing to 4 s.", "HSE06+SOC single point with band energies, 2 runs (8 atoms, 36 k-points, light settings): 47 s (bands at 24 k-points) and 49 s (bands at 19 k-points) on 16 vCPUs (AMD EPYC).", "BoltzTraP2, band interpolation and Boltzmann transport (8 atoms, 3 bands, 300 irreducible k-points): 5 s on 4 vCPUs (AMD EPYC).", "BoltzTraP2, band interpolation and search for valleys (8 atoms, 3 bands, 300 irreducible k-points): 4 s on 4 vCPUs (AMD EPYC).", "Together these used 43 vCPU-minutes."]}}